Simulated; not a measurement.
{"material": "amorphous Bi₅₉Hf₂₂Nb₁₉ oxide", "family": "optical oxide films and glasses", "design": {"base": "Bi", "second": "Hf", "second_percent": 22, "third": "Nb", "third_percent": 19, "fourth": null, "fourth_percent": 0}, "nominal_atomic_percent": {"Bi": 21.07, "Hf": 7.86, "Nb": 6.79, "O": 64.29}, "method": "One cell of this glass, which learned potentials quenched from the melt and DFT then relaxed. One cell's values scatter about the glass's. Springs kept the hot anions from pairing. So fast a quench leaves more disorder than a real glass has, and the composition may really crystallise or unmix. VASP then calculated the cells in r²SCAN+rVV10 at one k-point, without spin. A cell counts as relaxed if no force is over 0.15 eV/Å. A learned potential proposes how the ions follow a strain or a field, and directions in which it slides are pinned. That can leave one cell's modulus a fifth too high. The moduli are Voigt's averages, an upper bound. Neighbours are counted within 1.32 times the cation's usual distance to its three nearest anions, and their means are over the cations. The mean bond length averages each kind of bond's median. The formation energy is from the elements' crystals and molecules, whose runs had their own cutoff and k-meshes, with no correction. The electrons' responses are plain r²SCAN's. ε∞ and the Born charges are from our DFT code, by perturbation theory on a 3×3×3 mesh, and the ions' part of κ from its r²SCAN+rVV10 forces at one k-point. For the charges and the ions' part, our DFT code first relaxed each cell's atoms and volume again, in r²SCAN+rVV10. ε∞, the other values and any relaxed structure shown are of the cells as VASP had relaxed them. The spectrum is VASP's, of independent electrons on a 2×2×2 mesh, with the empty bands raised by HSE06's shift. Tauc's line is fitted where α is 30,000 to 200,000 per cm, and no gap is given where it ends well below the cells' lowest transitions. The index is at 633 nm, from our DFT code's ε∞, with that spectrum's dispersion.", "check_against_measurements": {"summary": "Against measurements on dense films and bulk glasses of oxides and oxynitrides, this method's mean error, and its root-mean-square error in a change, were: density 1% low and 5% (45 cases); Young's modulus 18% low and 21% (29 cases); index 1% high and 3% (34 cases); dielectric constant κ 3% low and 37% (76 cases); Tauc gap 13% low and 23% (31 cases, and 1 with no value). Over amorphous materials of all sorts, they were 1% high and 2% for 50 bond lengths, and 1% high and 13% for 53 coordination numbers. No formation energy or thermal conductivity was compared. Those cases had ε∞, the Born charges and the forces from VASP, so the index and κ with our DFT code's haven't been compared with measurements.", "properties": {"density": {"bar": "met", "least_change_taken_as_resolved": "12%"}, "Young's modulus": {"bar": "missed, with an error in a change of 21% (23% among films), against a bar of 11% and 64% for predicting no change", "least_change_taken_as_resolved": "26%"}, "refractive index": {"bar": "missed, with an error in a change of 4.1% among films, against a bar of 3.5% and 19% for predicting no change", "least_change_taken_as_resolved": "7%"}, "dielectric constant κ": {"bar": "missed, with an error in a change of 37% (45% among films), against a bar of 15% and 90% for predicting no change", "least_change_taken_as_resolved": "57%"}, "Tauc gap": {"bar": "missed, with an error in a change of 23%, against a bar of 9% and 39% for predicting no change", "least_change_taken_as_resolved": "26%"}, "mean bond length": {"bar": "missed, with an error in a change of 2.7% among films, against a bar of 2% and 22% for predicting no change", "least_change_taken_as_resolved": "4%"}, "mean coordination number": {"bar": "missed, with an error in a change of 13% (15% among films), against a bar of 10% and 69% for predicting no change", "least_change_taken_as_resolved": "17%"}}}, "atoms_in_the_cell": {"Bi": 21, "Hf": 8, "Nb": 7, "O": 65}, "density_g_per_cm3": 7.888, "youngs_modulus_gpa": 63.028, "mean_coordination": 5.556, "mean_bond_length_angstrom": 2.192, "formation_energy_ev_per_atom": -2.264, "static_dielectric_constant": 27.772, "refractive_index": 2.295, "tauc_gap_ev": 3.643, "bulk_modulus_gpa": 49.032, "shear_modulus_gpa": 24.51, "electronic_dielectric_constant": 4.963, "hse06_gap_between_levels_at_gamma_ev": 3.818, "failures": [], "structure_from_the_learned_potential": {"cubic_cell_side_angstrom": 11.824, "positions_angstrom": {"Bi": [[0.916, 4.63, 4.055], [2.389, 9.734, 9.989], [1.259, 7.47, 6.807], [10.324, 8.323, 10.416], [6.115, 5.454, 1.806], [7.835, 0.749, 9.903], [10.793, 1.781, 0.855], [11.443, 10.717, 7.021], [11.065, 5.094, 0.889], [4.945, 8.778, 0.738], [2.756, 2.748, 6.946], [1.687, 11.254, 1.284], [10.999, 7.612, 4.099], [7.288, 4.61, 6.9], [7.774, 2.099, 2.179], [9.03, 11.365, 4.381], [5.703, 6.458, 10.108], [9.675, 2.577, 5.719], [5.573, 8.614, 5.993], [6.181, 0.382, 6.742], [4.02, 2.484, 2.948]], "Hf": [[3.14, 7.907, 3.62], [2.083, 1.818, 10.896], [5.413, 3.19, 9.462], [3.027, 5.108, 0.175], [10.146, 5.919, 8.317], [8.499, 4.325, 10.672], [3.069, 11.144, 5.75], [4.519, 5.186, 4.83]], "Nb": [[8.331, 8.712, 1.667], [11.127, 2.887, 8.882], [5.8, 10.738, 3.34], [4.756, 0.596, 0.157], [8.382, 9.412, 7.999], [1.306, 7.619, 0.948], [0.289, 1.272, 3.922]], "O": [[8.846, 0.905, 0.803], [2.949, 1.333, 1.005], [4.494, 3.572, 7.729], [4.601, 10.985, 1.381], [9.786, 9.121, 2.695], [5.609, 3.776, 3.826], [6.778, 10.146, 4.899], [10.311, 2.652, 10.611], [1.874, 0.518, 4.452], [3.147, 3.635, 5.014], [11.096, 0.06, 5.278], [4.913, 9.066, 3.269], [8.893, 5.892, 6.749], [6.468, 1.692, 8.46], [8.614, 8.586, 11.661], [7.137, 0.467, 3.348], [0.546, 0.627, 11.681], [11.811, 2.835, 5.212], [7.146, 5.671, 11.386], [9.127, 4.17, 0.793], [4.482, 11.727, 4.143], [7.131, 2.782, 10.694], [8.977, 7.664, 8.87], [4.75, 6.523, 0.45], [0.864, 2.668, 2.774], [4.736, 6.425, 3.263], [10.498, 1.73, 7.585], [9.78, 1.687, 3.664], [0.077, 8.94, 5.819], [0.122, 6.185, 5.59], [4.711, 10.386, 6.803], [5.781, 5.891, 6.169], [11.648, 0.164, 2.4], [6.763, 8.411, 7.659], [4.397, 4.774, 10.39], [7.461, 7.194, 2.254], [7.307, 11.033, 8.234], [1.708, 10.965, 7.167], [5.633, 1.74, 1.361], [4.119, 8.876, 10.606], [2.011, 6.824, 11.238], [7.109, 10.082, 1.888], [11.595, 7.352, 8.299], [10.015, 5.832, 10.423], [2.925, 9.261, 5.011], [6.15, 11.806, 10.93], [1.122, 9.41, 11.752], [1.009, 2.04, 9.204], [3.005, 8.525, 1.601], [2.941, 11.502, 10.979], [9.214, 9.718, 6.407], [1.052, 7.99, 3.08], [3.853, 1.052, 6.609], [2.881, 6.432, 4.993], [11.71, 4.493, 8.167], [1.777, 3.667, 11.446], [9.255, 3.985, 8.725], [6.734, 4.842, 8.952], [9.597, 10.144, 9.299], [4.02, 4.112, 1.594], [1.83, 5.872, 1.725], [10.954, 5.41, 3.036], [4.116, 1.96, 10.476], [8.4, 0.843, 5.932], [11.25, 7.277, 0.847]]}}, "structure_relaxed_by_dft": {"cubic_cell_side_angstrom": 11.648, "positions_angstrom": {"Bi": [[0.96, 4.676, 4.179], [1.986, 9.539, 9.792], [1.598, 7.498, 6.642], [10.475, 7.931, 10.169], [6.142, 5.493, 1.686], [7.94, 0.883, 10.005], [10.538, 1.791, 1.151], [11.318, 10.573, 6.895], [10.739, 5.064, 0.924], [4.711, 8.815, 0.541], [2.756, 2.547, 6.914], [1.645, 11.119, 1.33], [10.586, 7.484, 4.161], [7.378, 4.653, 6.769], [7.459, 2.353, 2.073], [8.7, 11.199, 4.052], [5.468, 6.471, 9.833], [9.44, 2.381, 5.565], [5.755, 8.255, 5.609], [6.194, 0.195, 6.882], [3.828, 2.337, 2.812]], "Hf": [[3.122, 7.596, 3.366], [1.93, 1.876, 10.769], [5.372, 3.165, 9.314], [2.887, 5.193, 0.299], [10.42, 5.873, 7.572], [8.373, 4.536, 10.389], [3.163, 10.591, 5.969], [4.552, 4.939, 4.754]], "Nb": [[8.375, 8.601, 1.489], [10.89, 2.843, 8.767], [5.567, 10.622, 3.17], [4.643, 0.649, 11.602], [8.535, 9.185, 7.705], [0.948, 7.714, 1.178], [0.459, 1.164, 4.125]], "O": [[8.63, 0.981, 0.718], [2.886, 1.425, 0.916], [4.511, 3.494, 7.556], [4.51, 11.009, 1.399], [9.602, 9.173, 2.779], [5.752, 3.727, 3.738], [6.757, 10.002, 4.611], [10.045, 2.881, 10.468], [1.572, 0.083, 5.11], [3.228, 3.362, 4.963], [10.497, 0.492, 5.192], [4.812, 8.848, 2.981], [8.969, 5.919, 6.148], [6.544, 1.7, 8.406], [8.702, 8.69, 11.303], [6.695, 0.543, 3.012], [0.419, 0.726, 11.633], [0.021, 2.788, 5.133], [7.035, 5.913, 11.138], [8.757, 4.285, 0.835], [4.24, 11.276, 4.274], [7.121, 2.875, 10.561], [9.168, 7.395, 8.518], [4.599, 6.58, 0.436], [1.501, 2.276, 3.029], [4.803, 6.317, 3.3], [9.967, 1.67, 7.697], [9.268, 1.942, 3.324], [0.061, 8.75, 5.805], [0.071, 6.066, 5.762], [4.819, 9.776, 6.772], [5.668, 5.816, 6.145], [11.358, 0.229, 2.592], [7.073, 8.083, 7.228], [4.291, 4.723, 10.315], [7.575, 7.045, 2.154], [7.527, 10.679, 8.27], [1.91, 9.936, 7.497], [5.428, 1.951, 0.952], [3.761, 8.567, 10.181], [1.482, 6.688, 11.326], [7.017, 9.81, 1.745], [0.17, 7.163, 8.297], [10.043, 5.77, 10.543], [2.929, 8.805, 4.976], [6.098, 11.625, 10.679], [0.669, 9.414, 0.273], [0.873, 1.866, 9.04], [2.785, 8.666, 1.517], [2.777, 11.265, 10.863], [9.214, 9.741, 6.068], [0.861, 7.956, 3.179], [3.755, 0.713, 6.867], [2.768, 6.11, 4.839], [0.037, 4.256, 7.843], [1.654, 3.724, 11.311], [9.198, 4.335, 8.42], [6.664, 4.836, 8.83], [10.202, 9.803, 8.647], [3.74, 4.128, 1.733], [2.109, 6.172, 2.009], [10.787, 5.39, 3.201], [3.931, 1.912, 10.111], [7.876, 0.871, 5.626], [10.71, 7.246, 1.169]]}}, "run_times": ["r²SCAN response to a field in our DFT code, 8 runs (100 to 101 atoms): 37 to 49 s each on one H100.", "r²SCAN+rVV10 relaxation in our DFT code, 4 runs (100 to 101 atoms): 85 to 472 s each on 8 vCPUs (AMD EPYC, Intel Xeon).", "r²SCAN+rVV10 force constants in our DFT code, along moves proposed by the learned potential PET-MAD-S 1.6, 4 runs (100 to 101 atoms): 167 to 619 s each on 8 vCPUs (AMD EPYC, Intel Xeon)."]}